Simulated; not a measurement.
{"subject": "A step of wet etching: the Si–H bond of SiH(SiH₃)₂–H, attacked in water by H₂O₂, as an oxidant, with 4 further water molecules", "context": "The cluster is a free molecule that stands for one site of silicon, with no lattice to hold it. The etchant is met in peroxide baths. Clusters and etchants are crossed systematically, so this needn't be a workable etch, and one step's rate isn't a film's etch rate.", "cluster_smiles": "[SiH3][SiH:1]([SiH3])[H:2]", "etchant_smiles": "[OH:3][OH:4]", "numbered_atoms": "1 is the centre, 2 leaves it, and 3 or an atom like it attacks, and parts from 4. Protons on N, O, S and halogens are free to move, so the names are of the starting forms.", "total_charge": 0, "method": {"search": "A learned potential (OrbMol-v2), with a correction for the solvent that we fitted to DFT, searched at random for the complexes, intermediates and saddles, with protons passing directly or by way of the other molecules. It kept only paths on which the named etchant breaks the named bond, though a water may bind the centre too, and which leave the cluster's other bonds whole. So an attack by another of the molecules, on another bond or on a capping group may be faster. Most of that search ran on a quicker network that we taught to copy the potential, which then refined the lowest. All structures are closed shells, so no path by way of radicals, or of the solid's own electrons and holes, was searched.", "structures_and_vibrations": "B3LYP-D4 in PySCF, in a C-PCM continuum of water with SMD's radii (but at least 2 Å for metals), then converged the lowest candidates, followed each saddle downhill to both its ends by relaxations in short steps, and gave the vibrations, by differences of its forces. Its basis is def2-SVP on H to F, and def2-TZVP on heavier atoms without the main groups' f functions, with diffuse functions on N, chalcogens and halogens. Every structure, vibration and energy here is from DFT or beyond. ", "energies": "Final energies are single points by PySCF, in the def2-TZVPD basis with density fitting, in SMD's continuum of water at 25 °C, with SMD18's radii for Br and I and at least 2 Å for each metal. Elements past Kr have def2's scalar-relativistic core potentials, and there is no other relativity, no spin–orbit coupling and no counterpoise correction. The second continuum is C-PCM, with 1.2 times the van der Waals radii (1.32 Å for H, and at least 2.4 Å for metals) and no surface tensions. The values in a vacuum are on the same structures. There most ions with two or more negative charges don't bind their last electrons, which only the basis holds in. CCSD(T) is a composite estimate of its basis limit in a vacuum, with ωB97M-V's solvation energy added: Hartree–Fock in quadruple zeta, MP2's correlation extrapolated from triple and quadruple zeta (both by PySCF), and Psi4's DLPNO-CCSD(T) less its local MP2 in triple zeta, with its normal cut-offs, but for a tight one on pairs and looser ones on triples. The bases are jun-cc-pV(n+d)Z for H, B to F and Al to Cl, cc-pwCVnZ for the d block, and aug-cc-pwCVnZ less its highest diffuse shell for the heavier p block, with core potentials from Cu on. The d block's outer cores and the heavier p block's d shells are correlated, and other cores are frozen. On 14 small reactions of ours, the local approximation was 0.014 eV (0.6% of their mean size) from canonical CCSD(T) on average, and at most 0.04 eV (3%), and bound every complex a little too weakly.", "charges_and_bond_orders": "Charges, Wiberg's bond orders (both in intrinsic atomic orbitals) and frontier levels are ωB97M-V's in SMD. Atoms are numbered by their lines in that point's own structure, and angles are in degrees.", "free_energies": "A free energy adds to each method's energy the zero-point and thermal terms of a rigid rotor and harmonic oscillator, with Grimme's free-rotor entropy for soft modes, at 1 mol/L. Each state is the lowest arrangement that was found for it, with no symmetry number or entropy of conformers, so values are for one bond. Changes of conformer and of hydrogen bonds, the moves of protons away from an intermediate's centre or within the reactants' and products' complexes, and a metal's uptake of water are all taken to be fast.", "barriers_and_rates": "The barrier is the largest rise in free energy along the path, from the separate reactants, their complex, or any intermediate that is reached before that rise's top. B3LYP-D4, with estimated thermal terms, judges which minima off the path are so reached. But where such a minimum seemed deep enough to raise the barrier, and its way in lay within about 30 kJ/mol of that top, ωB97M-V at 25 °C settles it for all methods. Every method's barrier is along the path that is lowest by ωB97M-V, which needn't be its own lowest. Rates are Eyring's, with no tunnelling or recrossing. The continuum is that of pure water at 25 °C at every temperature, which is a rough stand-in for a hot or concentrated bath, and its own entropy is counted in the energy. Bringing molecules together costs a gas's entropy here, so a barrier from the separate reactants probably grows too fast with temperature, by roughly 15 kJ/mol in 100 K, and these rates give no reliable activation energy."}, "known_errors": "These calculations missed their check against measurements, in every method. On 31 measured rates of molecules in water, ωB97M-V's barriers are 13 kJ/mol (17%) off on average, which is over a hundredfold in rate. It orders 49 of 53 clearly different pairs of molecules' rates rightly, but its differences are about as far off as the measured ones are large. Against 19 etch rates of Si, Ge and their compounds, each taken as one site's barrier, it's 27 kJ/mol (30%) off, and orders only 16 of 21 clear pairs rightly, so it doesn't predict selectivities. Its 22 activation energies are 30 kJ/mol (51%) too low on average. No molecule tested an oxidation, fluoride's attack on Si, or any bond of Si or Ge but Si–O, and nothing tested HfO₂, ZrO₂, a low-k film or any III–V compound but AlN. For Si–Si and Si–H bonds, ωB97M-V's barriers are 4 kJ/mol (5%) off on average against five etch rates of silicon, in baths with no oxidant. In our oxidations by peroxides, ωB97M-V is on average 14 kJ/mol (about 12% of the barrier) above CCSD(T) at 100 highest saddles whose O–O is over 1.7 Å, by up to 49, but on average level with it at 292 shorter ones. So a barrier with a long O–O is probably too high, and its choice between two mechanisms with unlike O–O lengths is unreliable. The products' complex is the lowest oxidised form that was found, which may lie further steps beyond the last saddle. In our own tests, three new searches in place of the one, with an earlier and less thorough way of following them up, moved 102 barriers by 4 kJ/mol (6%) on average, 13 of them by over 10, and by at most 26. Converging and vibrating the structures again in a triple-zeta basis on every atom moved 21 smaller cases' barriers by 1.2 kJ/mol (1.4%) on average, and by at most 4. The forces leave out the grid's response. Adding it, on a finer grid, moved 34 structures' free energies by 0.3 kJ/mol on average (0.4% of a typical barrier), and by at most 3.", "separate_reactants": {"about": "The zero of every level is the cluster alone at 1 mol/L, and the etchant together with its waters at 1 mol/L, each in the continuum.", "cluster": {"centre": "Si2", "centre's_charge": 0.2, "centre's_neighbours": [{"atoms": "Si2–H7", "group": "H, which leaves", "length_ang": 1.489, "bond_order": 0.96, "charge": -0.11}, {"atoms": "Si2–Si1", "group": "SiH₃", "length_ang": 2.347, "bond_order": 1.01, "charge": 0.4, "angle_from_the_leaving_atom": 110}, {"atoms": "Si2–Si3", "group": "SiH₃", "length_ang": 2.348, "bond_order": 1.01, "charge": 0.4, "angle_from_the_leaving_atom": 110}, {"atoms": "Si2–H8", "group": "H", "length_ang": 1.489, "bond_order": 0.96, "charge": -0.11, "angle_from_the_leaving_atom": 108}], "highest_filled_eV": -9.796, "lowest_empty_eV": 1.121}, "etchant_with_its_waters": {"molecules": "H₂O₂ + 4 H₂O", "highest_filled_eV": -10.653}}, "mechanism": "oxidation in several steps", "lowest_path_found": [{"point": "the reactants' complex", "molecules": "Si₃H₈ + H₂O₂ + 4 H₂O", "free_energy_at_25_C_kJ_per_mol": {"ωB97M-V": 26.1, "PBE0-D3(BJ)": 26.2, "r²SCAN-D4": 26.1, "LC-ωPBE-D3(BJ)": 25.3, "CCSD(T)": 29.3, "ωB97M-V in C-PCM": 33.5}, "energy_without_thermal_terms_by_ωB97M-V_kJ_per_mol": -21.4, "centre": "Si2", "centre's_charge": 0.19, "centre's_neighbours": [{"atoms": "Si2–H4", "group": "H, which leaves", "length_ang": 1.485, "bond_order": 0.96, "charge": -0.11}, {"atoms": "Si2–Si1", "group": "SiH₃", "length_ang": 2.347, "bond_order": 1.01, "charge": 0.4, "angle_from_the_leaving_atom": 110}, {"atoms": "Si2–Si3", "group": "SiH₃", "length_ang": 2.348, "bond_order": 1.01, "charge": 0.39, "angle_from_the_leaving_atom": 110}, {"atoms": "Si2–H14", "group": "H", "length_ang": 1.49, "bond_order": 0.96, "charge": -0.11, "angle_from_the_leaving_atom": 108}]}, {"point": "saddle 1", "what": "Between the two ends of its descents, Si2–O6 forms, H25 moves from O10 to O9 and H27 moves from O6 to O10.", "unstable_mode_per_cm": "631i", "that_mode_mostly_changes": ["O9–H25", "O10–H25"], "free_energy_at_25_C_kJ_per_mol": {"ωB97M-V": 96.1, "PBE0-D3(BJ)": 89.0, "r²SCAN-D4": 82.1, "LC-ωPBE-D3(BJ)": 95.8, "CCSD(T)": 111.3, "ωB97M-V in C-PCM": 102.0}, "energy_without_thermal_terms_by_ωB97M-V_kJ_per_mol": 58.6, "note": "By ωB97M-V, with the thermal terms, it lies under a neighbouring minimum, and so is no barrier from that side.", "centre": "Si2", "centre's_charge": 0.34, "centre's_neighbours": [{"atoms": "Si2–H4", "group": "H, which leaves", "length_ang": 1.495, "bond_order": 0.9, "charge": -0.15}, {"atoms": "Si2–Si1", "group": "SiH₃", "length_ang": 2.344, "bond_order": 0.98, "charge": 0.37, "angle_from_the_leaving_atom": 121}, {"atoms": "Si2–Si3", "group": "SiH₃", "length_ang": 2.344, "bond_order": 0.98, "charge": 0.36, "angle_from_the_leaving_atom": 120}, {"atoms": "Si2–O6", "group": "O(O)", "length_ang": 2.071, "bond_order": 0.26, "charge": -0.53, "hydrogen_bonds_accepted": 1, "angle_from_the_leaving_atom": 78}, {"atoms": "Si2–H14", "group": "H", "length_ang": 1.555, "bond_order": 0.79, "charge": -0.25, "angle_from_the_leaving_atom": 96}], "other_changing_bonds": [{"atoms": "O6–H27", "length_ang": 1.444, "bond_order": 0.24}, {"atoms": "O9–H25", "length_ang": 1.208, "bond_order": 0.42}, {"atoms": "O10–H25", "length_ang": 1.206, "bond_order": 0.42}, {"atoms": "O10–H27", "length_ang": 1.058, "bond_order": 0.6}]}, {"point": "intermediate 1", "what": "an adduct", "molecules": "Si₃H₉O₂⁻ + H₃O⁺ + 3 H₂O", "free_energy_at_25_C_kJ_per_mol": {"ωB97M-V": 109.4, "PBE0-D3(BJ)": 104.6, "r²SCAN-D4": 95.4, "LC-ωPBE-D3(BJ)": 112.8, "CCSD(T)": 122.4, "ωB97M-V in C-PCM": 116.6}, "energy_without_thermal_terms_by_ωB97M-V_kJ_per_mol": 54.9, "centre": "Si2", "centre's_charge": 0.31, "centre's_neighbours": [{"atoms": "Si2–H4", "group": "H, which leaves", "length_ang": 1.493, "bond_order": 0.91, "charge": -0.14}, {"atoms": "Si2–Si1", "group": "SiH₃", "length_ang": 2.344, "bond_order": 0.98, "charge": 0.38, "angle_from_the_leaving_atom": 120}, {"atoms": "Si2–Si3", "group": "SiH₃", "length_ang": 2.344, "bond_order": 0.98, "charge": 0.37, "angle_from_the_leaving_atom": 119}, {"atoms": "Si2–O6", "group": "O(O)", "length_ang": 2.128, "bond_order": 0.22, "charge": -0.52, "hydrogen_bonds_accepted": 2, "angle_from_the_leaving_atom": 77}, {"atoms": "Si2–H14", "group": "H", "length_ang": 1.547, "bond_order": 0.81, "charge": -0.24, "angle_from_the_leaving_atom": 97}]}, {"point": "saddle 2", "what": "Between the two ends of its descents, H4–O6 forms, Si2–H4 breaks and O5–O6 breaks.", "unstable_mode_per_cm": "565i", "that_mode_mostly_changes": ["H4–O6", "O5–O6"], "free_energy_at_25_C_kJ_per_mol": {"ωB97M-V": 145.0, "PBE0-D3(BJ)": 129.6, "r²SCAN-D4": 100.9, "LC-ωPBE-D3(BJ)": 164.9, "CCSD(T)": 145.4, "ωB97M-V in C-PCM": 146.3}, "energy_without_thermal_terms_by_ωB97M-V_kJ_per_mol": 100.4, "centre": "Si2", "centre's_charge": 0.49, "centre's_neighbours": [{"atoms": "Si2–H4", "group": "H, which leaves", "length_ang": 1.553, "bond_order": 0.69, "charge": -0.13}, {"atoms": "Si2–Si1", "group": "SiH₃", "length_ang": 2.349, "bond_order": 0.97, "charge": 0.34, "angle_from_the_leaving_atom": 120}, {"atoms": "Si2–Si3", "group": "SiH₃", "length_ang": 2.42, "bond_order": 0.86, "charge": 0.27, "angle_from_the_leaving_atom": 91}, {"atoms": "Si2–O6", "group": "O(O)", "length_ang": 1.851, "bond_order": 0.41, "charge": -0.53, "hydrogen_bonds_accepted": 1, "angle_from_the_leaving_atom": 63}, {"atoms": "Si2–H14", "group": "H", "length_ang": 1.495, "bond_order": 0.9, "charge": -0.17, "angle_from_the_leaving_atom": 125}], "other_changing_bonds": [{"atoms": "H4–O6", "length_ang": 1.808, "bond_order": 0.16}, {"atoms": "O5–O6", "length_ang": 1.65, "bond_order": 0.74}]}, {"point": "the products' complex", "molecules": "Si₃H₈O + 5 H₂O", "free_energy_at_25_C_kJ_per_mol": {"ωB97M-V": -384.2, "PBE0-D3(BJ)": -383.2, "r²SCAN-D4": -383.0, "LC-ωPBE-D3(BJ)": -386.7, "CCSD(T)": -391.5, "ωB97M-V in C-PCM": -380.8}, "energy_without_thermal_terms_by_ωB97M-V_kJ_per_mol": -440.5, "centre": "Si2", "centre's_charge": 0.69, "centre's_neighbours": [{"atoms": "Si2–H4", "group": "H(O), which leaves", "length_ang": 3.068, "bond_order": 0, "charge": 0.38}, {"atoms": "Si2–Si1", "group": "SiH₃", "length_ang": 2.351, "bond_order": 0.97, "charge": 0.36}, {"atoms": "Si2–Si3", "group": "SiH₃", "length_ang": 2.354, "bond_order": 0.97, "charge": 0.34}, {"atoms": "Si2–O5", "group": "OH", "length_ang": 1.667, "bond_order": 0.75, "charge": -0.9, "hydrogen_bonds_accepted": 0}, {"atoms": "Si2–H14", "group": "H", "length_ang": 1.492, "bond_order": 0.9, "charge": -0.16}]}], "barrier": {"at_25_C_kJ_per_mol": {"ωB97M-V": 145.0, "PBE0-D3(BJ)": 129.6, "r²SCAN-D4": 100.9, "LC-ωPBE-D3(BJ)": 164.9, "CCSD(T)": 145.4, "ωB97M-V in C-PCM": 146.3}, "range_over_the_methods_kJ_per_mol": 64.0, "that_range_as_percent_of_ωB97M-V's_barrier": 44, "by_ωB97M-V_it_runs": "from the separate reactants to saddle 2", "its_parts_by_ωB97M-V_kJ_per_mol": {"energy_in_a_vacuum": 108.7, "the_continuum": -8.3, "zero_point_energy": -3.8, "thermal_enthalpy": 0.8, "minus_T_times_entropy": 47.6}, "the_same_rise_by_the_structures'_B3LYP-D4_kJ_per_mol": 135.6}, "rates": [{"celsius": 25, "barrier_by_ωB97M-V_kJ_per_mol": 145.0, "log10_of_the_rate_per_second_with_1_mol_per_L_of_etchant": {"ωB97M-V": -12.6, "PBE0-D3(BJ)": -9.9, "r²SCAN-D4": -4.9, "LC-ωPBE-D3(BJ)": -16.1, "CCSD(T)": -12.7, "ωB97M-V in C-PCM": -12.8}, "log10_of_the_dilute_rate_constant_from_the_separate_reactants_by_ωB97M-V_L_per_mol_s": -12.6}, {"celsius": 80, "barrier_by_ωB97M-V_kJ_per_mol": 154.5, "log10_of_the_rate_per_second_with_1_mol_per_L_of_etchant": {"ωB97M-V": -10.0, "PBE0-D3(BJ)": -7.7, "r²SCAN-D4": -3.5, "LC-ωPBE-D3(BJ)": -12.9, "CCSD(T)": -10.0, "ωB97M-V in C-PCM": -10.2}}], "another_path": {"mechanism": "oxidation in one step", "points": ["the reactants' complex", {"point": "saddle 3", "what": "Between the two ends of its descents, Si2–O5 forms, H4–O5 forms, Si2–H4 breaks, O5–O6 breaks, H18 moves from O9 to O7, H21 moves from O7 to O6 and H25 moves from O5 to O9.", "unstable_mode_per_cm": "818i", "that_mode_mostly_changes": ["H4–O5", "Si2–H4"], "free_energy_at_25_C_kJ_per_mol": {"ωB97M-V": 177.8, "PBE0-D3(BJ)": 142.0, "r²SCAN-D4": 101.4, "LC-ωPBE-D3(BJ)": 201.1, "CCSD(T)": 152.3, "ωB97M-V in C-PCM": 178.1}, "energy_without_thermal_terms_by_ωB97M-V_kJ_per_mol": 142.3, "centre": "Si2", "centre's_charge": 0.26, "centre's_neighbours": [{"atoms": "Si2–H4", "group": "H, which leaves", "length_ang": 1.63, "bond_order": 0.55, "charge": 0.04}, {"atoms": "Si2–Si1", "group": "SiH₃", "length_ang": 2.347, "bond_order": 0.99, "charge": 0.43, "angle_from_the_leaving_atom": 105}, {"atoms": "Si2–Si3", "group": "SiH₃", "length_ang": 2.348, "bond_order": 1.0, "charge": 0.42, "angle_from_the_leaving_atom": 107}, {"atoms": "Si2–O5", "group": "OH(O)", "length_ang": 2.852, "bond_order": 0.14, "charge": -0.47, "hydrogen_bonds_accepted": 0, "angle_from_the_leaving_atom": 10}, {"atoms": "Si2–H14", "group": "H", "length_ang": 1.489, "bond_order": 0.96, "charge": -0.09, "angle_from_the_leaving_atom": 102}], "other_changing_bonds": [{"atoms": "H4–O5", "length_ang": 1.28, "bond_order": 0.37}, {"atoms": "O5–O6", "length_ang": 1.825, "bond_order": 0.56}, {"atoms": "O5–H25", "length_ang": 1.02, "bond_order": 0.67}]}, "the products' complex"], "barrier_at_25_C_kJ_per_mol": {"ωB97M-V": 177.8, "PBE0-D3(BJ)": 142.0, "r²SCAN-D4": 101.4, "LC-ωPBE-D3(BJ)": 201.1, "CCSD(T)": 152.3, "ωB97M-V in C-PCM": 178.1}}, "net_reaction": {"about": "That bond's reaction with the neutral reagent, between separate molecules in the continuum with no explicit water, each at 1 mol/L but for water, which is pure. The path's own products may differ from these, as by taking up water. Against eight measured equilibria, ωB97M-V's net reactions are 28 kJ/mol (109%) too favourable for the four in which HF replaces a borate's OH, and 6 (47%) off on average for the rest.", "smiles": "OO + [SiH3][SiH2][SiH3] >> O + O[SiH]([SiH3])[SiH3]", "free_energy_at_25_C_kJ_per_mol": {"ωB97M-V": -398.8, "PBE0-D3(BJ)": -393.0, "r²SCAN-D4": -395.1, "LC-ωPBE-D3(BJ)": -399.4, "CCSD(T)": -409.6, "ωB97M-V in C-PCM": -396.2}, "energy_without_thermal_terms_by_ωB97M-V_kJ_per_mol": -415.7}, "starts_in_the_search": 8406, "series": ["Si–H, with H or SiH₃ on the centre, in which what changes is the number of SiH₃ groups on the centre", "MH–H with two M′H₃ groups, in which what changes is the elements M and M′", "SiH(SiH₃)₂–H with each etchant"], "structures_ang": {"the separate cluster": ["Si 0.111 -1.782 0.814", "Si -0.860 0.305 0.353", "Si 0.521 1.559 -1.073", "H 0.327 -2.533 -0.451", "H 1.427 -1.596 1.481", "H -0.759 -2.597 1.703", "H -2.189 0.105 -0.289", "H -1.071 1.049 1.626", "H -0.070 2.893 -1.359", "H 0.709 0.839 -2.360", "H 1.854 1.757 -0.445"], "the reactants' complex": ["Si -3.065 -0.330 -1.433", "Si -1.575 1.328 -0.698", "Si -1.700 1.609 1.630", "H -0.189 0.974 -1.095", "O 2.855 -0.441 -1.211", "O 3.347 -1.278 -0.145", "O -0.125 -2.024 0.776", "O 2.335 1.915 0.201", "O 1.683 -0.206 1.777", "O 0.617 -1.756 -1.826", "H -2.897 -0.596 -2.887", "H -4.466 0.107 -1.195", "H -2.839 -1.598 -0.691", "H -1.921 2.619 -1.357", "H -1.590 0.300 2.324", "H -0.617 2.501 2.123", "H -3.009 2.217 1.989", "H 1.792 0.693 1.379", "H 2.820 -0.967 0.637", "H -1.039 -1.815 1.020", "H 0.428 -1.333 1.209", "H 2.498 1.197 -0.452", "H 1.651 2.471 -0.199", "H 1.917 -0.122 2.713", "H 0.266 -1.901 -0.910", "H 2.027 -0.926 -1.507", "H 0.797 -2.643 -2.172"], "saddle 1": ["Si -0.521 -3.889 -0.085", "Si -0.693 -1.880 1.110", "Si -1.921 -0.129 0.149", "H 0.147 -1.634 2.322", "O 1.060 -1.072 -1.158", "O 1.078 -1.191 0.287", "O 1.173 1.409 -2.352", "O -1.049 3.668 0.838", "O 1.297 2.789 -0.103", "O 1.958 0.928 1.285", "H -0.382 -5.033 0.865", "H 0.605 -4.002 -1.054", "H -1.781 -4.134 -0.846", "H -1.940 -2.385 1.891", "H -2.270 0.879 1.199", "H -3.223 -0.648 -0.364", "H -1.285 0.633 -0.958", "H 1.712 -1.737 -1.438", "H 1.181 2.366 -1.007", "H 1.136 0.512 -1.940", "H 0.340 1.493 -2.842", "H -1.651 2.926 1.019", "H -1.539 4.237 0.223", "H 0.401 3.111 0.200", "H 1.638 1.873 0.607", "H 2.927 0.870 1.315", "H 1.603 0.037 0.838"], "intermediate 1": ["Si -0.567 -2.346 -2.258", "Si 0.258 -2.303 -0.065", "Si 2.535 -1.873 0.290", "H -0.693 -2.179 1.080", "O 0.540 0.595 -0.979", "O -0.111 -0.210 0.045", "O -0.303 3.546 1.461", "O 0.405 1.103 2.305", "O -1.058 2.641 -0.776", "O -2.614 0.669 -0.263", "H -1.011 -1.048 -2.831", "H 0.466 -2.908 -3.176", "H -1.735 -3.274 -2.332", "H 0.432 -3.838 0.006", "H 2.940 -0.442 0.147", "H 3.379 -2.658 -0.654", "H 2.932 -2.286 1.667", "H 1.438 0.733 -0.623", "H -0.320 1.968 -0.956", "H -1.021 3.882 2.019", "H -0.017 2.680 1.873", "H 0.235 0.570 1.474", "H 1.352 1.000 2.486", "H -0.796 3.084 0.132", "H -1.842 2.014 -0.570", "H -3.077 0.685 0.589", "H -1.748 0.196 -0.091"], "saddle 2": ["Si -1.241 -2.100 -2.290", "Si 0.031 -1.870 -0.330", "Si -0.022 -4.185 0.370", "H -0.658 -1.437 0.993", "O 0.386 1.014 -1.192", "O -0.188 -0.051 -0.069", "O -0.825 3.466 1.807", "O 0.832 1.296 2.103", "O -1.199 2.978 -0.822", "O 2.574 1.679 0.026", "H -2.652 -2.435 -1.940", "H -1.281 -0.882 -3.147", "H -0.725 -3.221 -3.126", "H 1.502 -1.792 -0.587", "H 0.703 -4.412 1.660", "H 0.598 -5.132 -0.611", "H -1.410 -4.695 0.604", "H 1.272 1.304 -0.771", "H -0.274 1.799 -1.059", "H -0.328 4.281 1.979", "H -0.202 2.731 2.027", "H 0.411 0.690 1.444", "H 0.920 0.786 2.922", "H -1.112 3.210 0.143", "H -2.128 2.727 -0.947", "H 2.181 1.649 0.929", "H 2.835 2.603 -0.116"], "the products' complex": ["Si -2.142 2.550 0.412", "Si 0.170 2.185 0.190", "Si 0.709 1.780 -2.066", "H -0.611 -0.317 1.784", "O 0.600 0.915 1.180", "O -1.140 -1.127 1.954", "O 2.098 -1.082 0.263", "O 0.619 -2.107 -1.728", "O -1.834 -1.585 -0.656", "O 1.055 -2.856 2.134", "H -2.897 1.396 -0.147", "H -2.531 3.775 -0.338", "H -2.535 2.720 1.837", "H 0.892 3.417 0.622", "H -0.155 0.718 -2.644", "H 2.130 1.369 -2.225", "H 0.491 3.032 -2.840", "H 1.235 0.229 0.830", "H -0.448 -1.811 2.112", "H 1.631 -1.439 -0.543", "H 3.023 -0.949 0.009", "H -0.294 -1.900 -1.398", "H 0.690 -1.648 -2.578", "H -1.634 -1.416 0.302", "H -2.216 -0.755 -0.980", "H 1.521 -2.822 2.983", "H 1.572 -2.270 1.534"], "saddle 3": ["Si -2.434 -2.376 -1.789", "Si -1.179 -2.340 0.195", "Si -1.966 -0.973 1.934", "H 0.270 -1.741 -0.249", "O 1.192 -0.863 -0.383", "O 2.585 0.288 -0.635", "O 1.550 1.927 -2.541", "O 2.391 1.271 1.868", "O -0.470 1.131 -0.785", "O -0.014 2.523 1.536", "H -2.638 -0.984 -2.260", "H -1.713 -3.157 -2.825", "H -3.751 -3.008 -1.519", "H -0.808 -3.700 0.671", "H -2.545 0.271 1.375", "H -3.014 -1.714 2.683", "H -0.847 -0.640 2.851", "H 0.074 1.595 -1.458", "H 3.243 -0.402 -0.826", "H 1.937 2.808 -2.432", "H 2.051 1.345 -1.913", "H 3.124 1.885 2.025", "H 2.550 0.902 0.958", "H -0.386 1.676 0.036", "H 0.542 -0.089 -0.526", "H -0.600 2.272 2.267", "H 0.856 2.092 1.740"]}, "run_times": ["search by a learned potential (OrbMol-v2) plus a model of solvation (27 atoms): 617 s on 32 vCPUs (AMD EPYC).", "convergence of saddles, with the descents to their ends, by B3LYP-D4 in C-PCM water, in PySCF, 3 runs (27 atoms): 725 to 1,102 s each on 8 vCPUs (AMD EPYC).", "relaxation of the lowest candidates by B3LYP-D4 in C-PCM water, in PySCF, 3 runs (27 atoms): 409 to 451 s each on 8 vCPUs (AMD EPYC, Intel Xeon).", "vibrations by B3LYP-D4 in C-PCM water, in PySCF, 6 runs (27 atoms): 746 to 1,079 s each on 16 vCPUs (AMD EPYC, Intel Xeon).", "search by a learned potential (OrbMol-v2) plus a model of solvation, 3 runs (11 to 16 atoms): 17 to 387 s each on 16 vCPUs (AMD EPYC).", "relaxation of the lowest candidates by B3LYP-D4 in C-PCM water, in PySCF, 5 runs (3 to 16 atoms): 17 to 161 s each on 4 vCPUs (AMD EPYC).", "vibrations by B3LYP-D4 in C-PCM water, in PySCF, 5 runs (3 to 16 atoms): 7 to 370 s each on 4 vCPUs (AMD EPYC).", "search by a learned potential (OrbMol-v2) plus a model of solvation, 2 runs (3 to 4 atoms): 10 to 60 s each on 4 vCPUs (AMD EPYC).", "def2-TZVPD single points in PySCF, in four functionals in SMD water, and in ωB97M-V also in C-PCM and a vacuum, 11 runs (3 to 27 atoms): 18 to 1,283 s each on 4 vCPUs (AMD EPYC, Intel Xeon)."]}